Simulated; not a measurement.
{"formula": "InCrI6", "space_group": "C2", "property": "Bader charges", "method": {"name": "r²SCAN+U+rVV10 (U = 1 eV on Cr), with Bader's analysis of the density", "program": "our DFT code", "known_error": "In our tests on over 100 crystals, our DFT code's and VASP's mean charges of an element differed by 0.01 e in the median, and by about 0.3 e at most, in perchlorates, where our DFT code's match a calculation with all the electrons."}, "notes": ["A Bader charge is not an oxidation state: in a salt it's usually smaller, and in an alloy it also counts how the atoms share the space.", "Our own script averages the atoms' charges, and gives any maximum of the density on a bond between two like atoms of a non-metal or metalloid to those atoms.", "The values leave out spin–orbit coupling.", "The remaining notes are on the crystal's structure and ground state.", "In our tests on five chlorides and bromides, the gap in r²SCAN with a U was up to 1.5 eV too narrow.", "With spin–orbit coupling a gap in r²SCAN+U+rVV10 is usually too narrow, so it needn't be nearer the real one than the gap without.", "r²SCAN+U+rVV10 can choose the wrong magnetic order, or give one to a crystal that really has none."], "caution": "The crystal's structure or ground state is in some doubt; see the notes after the results.", "structure": {"cell": {"a": 7.109, "b": 12.294, "c": 7.148, "beta": 108.78}, "sites": [["In", "2a", 0, 0, 0], ["Cr", "2a", 0, 0.6666, 0], ["I", "4c", 0.2286, 0.8247, 0.2435], ["I", "4c", 0.2362, 0.6642, 0.7617], ["I", "4c", 0.2383, 0.5116, 0.2412]], "relaxed_in": "r²SCAN+U+rVV10 (U = 1 eV on Cr)", "starting_structure": "a calculated one from the Open Quantum Materials Database"}, "values": {"mean_charges_e": {"In": 1.22, "Cr": 1.26, "I": -0.41}, "mean_basin_volumes_Å3": {"In": 17.4, "Cr": 11.7, "I": 44.4}}, "ground_state": {"method": "r²SCAN+U+rVV10", "program": "our DFT code", "energy_above_hull_meV_per_atom": 7, "magnetic_order": "antiferromagnetic", "kind_of_order_is_decided_in_this_method": false}, "notes_on_the_results": {"notes": ["The remaining notes are on the crystal's structure and ground state.", "The magnetic order is undecided, since the lowest states are too close to rank with confidence. The spins lie 7.1 Å or more apart and hardly couple, so they would be paramagnetic at all but the lowest temperatures.", "The gap depends on the order: in r²SCAN+U+rVV10 and on the same k-points, another state, with a net moment of 3.0 μB per formula unit, has a gap that is 0.16 eV narrower."]}, "run_times": {"this_property": ["Our DFT code, r²SCAN+U+rVV10 single point with Bader charges (16 atoms, 96 k-points, spin-polarised): 64 s on 16 vCPUs (AMD EPYC)."]}}